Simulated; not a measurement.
{"material": "amorphous SiO₂/largely crystalline HfO₂ with an oxide layer of 75% U and 25% B", "family": "dipole layers between amorphous silica and largely crystalline hafnia", "design": {"dopant": "U", "codopant": "B", "share": 25}, "added_cations_1e14_per_cm2": {"B": 1.81, "U": 5.44}, "method": "Learned potentials made this structure. NEP89 quenched the two films, and PET-MAD relaxed them, and then, with every mass set to 25 u, melted the middle of the stack at 5000 K, held it at 3200 K for 4.5 ps, cooled it to 1400 K in 9 ps and then to 100 K, and relaxed it. r²SCAN at 500 eV (PAW, Γ point, dipole correction) then relaxed it for up to 12 steps, towards 0.12 eV/Å. Atoms tagged 0 stayed where the potentials put them, and those tagged 2 moved as one body. The undoped stacks' and crystalline oxides' values were calculated beforehand in the DFT code, with the same PAW files. A threshold shift is the vacuum step of a blank, which is the same stack with a layer of HfO₂, less this stack's.", "check_against_measurements": "This method missed its check: for six elements, differences between mean shifts were 0.32 V off, where 0.25 was allowed and predicting no change gives 0.44. That supports a large change's direction, and not its size. The other quantities are unchecked. No measured shift was compared for B. No measured shift was compared for U.", "limits": "There is no silicon channel, gate metal or fixed charge, and the layer was put at the interface by hand. The potentials have no explicit long-range electrostatics. PET-MAD's energies favour large dipoles more than r²SCAN's do, so it probably exaggerates differences between layers. The slab's free faces can set its gap. The melt's height is fixed by an assumed volume for each oxide, which the added thickness mostly repeats.", "note": "This is one small glass. Its step scatters from glass to glass by 0.6 to 1.2 V, depending on the layer, so only the mean of many is a prediction. A state's shares are as the DFT code divides it among the atoms, and another division would give other shares.", "zero_of_the_shifts": "The blank only adds HfO₂ to HfO₂, which should shift nothing, yet its vacuum step lies 0.26 ± 0.05 V from that of the stack with no layer, for an unknown cause. So the zero of these shifts is unsure by about that much, and those from the blank were mostly more negative than the measured ones.", "threshold_shift_of_all_cells_V": {"mean": -0.336, "standard_error": 0.064, "cells": 117, "mean_from_the_stack_with_no_layer": -0.076}, "r2SCAN": {"vacuum_step_hafnia_less_silica_eV": 0.006, "slab_gap_eV": 0.822, "highest_filled_state_shares": {"O": 0.94, "Si": 0.0, "Hf": 0.06, "U": 0.0, "B": 0.0}, "lowest_empty_state_shares": {"O": 0.1, "Si": 0.0, "Hf": 0.0, "U": 0.9, "B": 0.0}, "threshold_shift_V": -1.666, "largest_force_left_eV_per_angstrom": 0.712, "dopants": {"B": {"effective_coordination_number": 3.49, "oxygen_bond_angstrom": 1.43, "share_of_its_oxygens_on_Si": 0.43, "share_of_its_oxygens_on_Hf": 0.29}, "U": {"effective_coordination_number": 3.16, "oxygen_bond_angstrom": 1.911, "share_of_its_oxygens_on_Si": 0.23, "share_of_its_oxygens_on_Hf": 0.45}}, "Si_O_Si_bridges": 41, "oxygens_on_one_Si": 14, "O_O_bonds": 0}, "structure_from_the_learned_potentials": {"cell_angstrom": [10.5, 10.5, 30.0], "elements": "O O O O O O Si O O O O Si O Si O O O O O O Si Si O O O Si O O Si Si O O Si O O O Si Si O O O Si O Si O Si O O O O O Si Si Si O O Si Si O Si O Si O Si O O O Si O O O Si O Hf Hf O O Hf O Hf Hf O O Hf O O Hf O O O O O Hf Hf Hf O O O O O O Hf O Hf O O O Hf O Hf O Hf Hf Hf O O Hf O O O O O O Hf O O O O O O O O Hf O O O Hf Hf O O Hf Hf O O O O O O O U O B O O U O O U O O O U O B U O O O U O O O O", "tags": "01110010100100101010101110010100001011001011010001100111001001001101110112221122112222222111111122212222122211122111112121111222112112212122211111111111111111111111111111111", "positions_angstrom": [[5.513, 0.102, 5.406], [9.844, 0.614, 9.732], [10.415, 6.466, 12.065], [6.021, 7.114, 10.325], [1.048, 9.253, 6.169], [4.401, 6.578, 8.294], [4.285, 3.657, 9.568], [0.268, 1.223, 5.365], [2.496, 8.505, 17.605], [9.171, 1.807, 7.351], [7.974, 6.078, 5.237], [3.175, 2.13, 11.859], [6.774, 4.021, 6.215], [9.333, 6.546, 7.978], [2.166, 6.911, 20.236], [2.059, 8.61, 8.483], [10.022, 8.64, 10.412], [5.366, 3.629, 8.297], [9.385, 6.352, 9.574], [2.837, 3.448, 8.856], [5.051, 7.746, 9.221], [8.251, 4.642, 6.015], [4.033, 5.058, 10.472], [8.138, 7.43, 11.67], [8.324, 6.304, 14.166], [6.03, 10.327, 8.42], [4.247, 4.987, 6.252], [6.448, 0.31, 9.878], [10.263, 1.562, 8.503], [2.47, 8.617, 10.005], [8.074, 7.434, 7.424], [4.642, 2.486, 5.998], [9.298, 1.867, 5.731], [9.106, 3.44, 5.293], [7.118, 8.691, 14.652], [2.879, 0.58, 5.905], [3.085, 9.325, 16.374], [2.636, 5.67, 11.035], [4.71, 0.629, 7.879], [7.489, 8.835, 5.31], [3.149, 0.715, 12.628], [4.408, 0.924, 6.289], [2.15, 7.123, 10.518], [1.184, 6.882, 13.078], [7.22, 0.104, 7.366], [6.959, 7.12, 14.37], [5.75, 8.758, 8.183], [9.016, 5.047, 7.404], [2.831, 7.26, 6.349], [10.311, 0.093, 12.262], [1.697, 9.854, 10.699], [1.318, 0.357, 6.285], [1.547, 7.996, 7.076], [1.534, 3.309, 9.83], [1.414, 4.703, 10.62], [4.354, 10.038, 19.014], [7.268, 7.373, 5.99], [4.265, 6.544, 6.672], [7.451, 1.017, 11.894], [5.257, 3.793, 6.684], [1.049, 0.831, 7.822], [6.572, 7.783, 11.698], [5.643, 7.14, 6.03], [7.098, 10.354, 5.754], [4.394, 2.539, 10.791], [4.066, 8.726, 10.089], [0.276, 7.023, 7.358], [0.07, 10.11, 10.756], [2.497, 5.948, 12.65], [0.181, 3.018, 9.047], [8.124, 0.929, 5.093], [9.506, 7.215, 10.917], [2.324, 4.628, 21.27], [0.582, 1.798, 24.477], [0.583, 7.053, 24.475], [5.836, 2.951, 24.898], [1.998, 1.972, 21.151], [7.659, 0.541, 20.798], [9.337, 8.203, 24.9], [9.334, 9.638, 23.371], [0.652, 0.537, 20.719], [4.462, 7.777, 20.417], [2.328, 8.201, 24.901], [7.582, 7.054, 24.48], [7.582, 0.549, 22.89], [4.082, 0.549, 22.888], [2.333, 4.387, 23.378], [5.833, 8.202, 24.907], [9.333, 5.76, 24.848], [3.859, 1.903, 18.664], [5.866, 5.005, 21.16], [4.013, 4.392, 19.362], [9.326, 8.348, 19.712], [1.55, 10.39, 13.477], [2.382, 3.052, 19.658], [6.436, 9.047, 17.24], [7.586, 3.275, 23.083], [4.083, 5.8, 22.893], [0.586, 5.792, 22.895], [4.176, 8.388, 15.612], [0.584, 3.266, 23.086], [4.082, 7.051, 24.479], [5.83, 0.511, 24.845], [2.332, 9.636, 23.37], [8.213, 0.621, 14.67], [0.583, 8.516, 23.077], [2.336, 5.759, 24.849], [5.834, 4.392, 23.374], [6.222, 6.423, 15.637], [3.959, 5.85, 20.795], [9.941, 10.472, 16.917], [5.832, 9.639, 23.376], [9.337, 4.389, 23.377], [7.752, 5.71, 20.762], [7.704, 4.258, 19.116], [9.372, 4.487, 21.143], [9.527, 4.846, 13.74], [3.881, 0.207, 16.806], [2.331, 2.948, 24.906], [9.352, 9.871, 21.294], [4.083, 3.274, 23.089], [0.709, 6.1, 14.392], [2.562, 5.458, 16.586], [5.968, 8.754, 19.404], [7.822, 9.807, 19.238], [9.332, 0.508, 24.843], [4.084, 8.522, 23.09], [0.582, 0.542, 22.892], [0.76, 4.252, 19.26], [5.42, 4.126, 17.154], [7.582, 5.801, 22.895], [9.61, 2.695, 17.253], [0.479, 5.845, 20.647], [9.333, 2.95, 24.903], [5.831, 5.76, 24.848], [5.828, 1.141, 17.692], [7.583, 1.805, 24.473], [2.674, 8.748, 19.628], [7.582, 8.523, 23.089], [2.332, 0.506, 24.842], [4.082, 1.801, 24.474], [9.523, 3.297, 19.107], [2.245, 9.801, 21.257], [9.367, 7.107, 21.307], [6.393, 9.378, 11.759], [1.037, 1.602, 18.828], [7.367, 7.285, 19.632], [10.111, 6.663, 19.015], [0.605, 9.365, 19.432], [8.872, 1.753, 13.373], [2.932, 3.241, 13.03], [6.771, 0.086, 11.205], [9.593, 3.263, 12.316], [9.308, 1.744, 20.315], [2.318, 4.283, 14.773], [5.56, 0.761, 14.536], [8.343, 3.453, 14.451], [6.158, 10.191, 15.813], [6.335, 2.119, 20.218], [0.375, 1.221, 14.411], [4.094, 5.0, 14.743], [5.768, 3.154, 18.716], [1.478, 8.422, 13.124], [4.433, 0.676, 18.101], [0.613, 1.299, 16.653], [2.052, 2.544, 16.336], [5.016, 6.987, 18.138], [6.137, 9.751, 21.19], [4.429, 6.24, 16.523], [1.941, 9.961, 15.411], [1.83, 2.135, 10.905], [0.509, 3.719, 14.682], [6.014, 7.033, 13.014]]}, "structure_after_r2SCAN": {"cell_angstrom": [10.5, 10.5, 30.0], "elements": "O O O O O O Si O O O O Si O Si O O O O O O Si Si O O O Si O O Si Si O O Si O O O Si Si O O O Si O Si O Si O O O O O Si Si Si O O Si Si O Si O Si O Si O O O Si O O O Si O Hf Hf O O Hf O Hf Hf O O Hf O O Hf O O O O O Hf Hf Hf O O O O O O Hf O Hf O O O Hf O Hf O Hf Hf Hf O O Hf O O O O O O Hf O O O O O O O O Hf O O O Hf Hf O O Hf Hf O O O O O O O U O B O O U O O U O O O U O B U O O O U O O O O", "tags": "01110010100100101010101110010100001011001011010001100111001001001101110112221122112222222111111122212222122211122111112121111222112112212122211111111111111111111111111111111", "positions_angstrom": [[5.513, 0.102, 5.406], [9.903, 0.586, 9.745], [10.464, 6.44, 12.117], [6.051, 7.058, 10.286], [1.048, 9.253, 6.169], [4.401, 6.578, 8.294], [4.3, 3.613, 9.548], [0.268, 1.223, 5.365], [3.237, 8.374, 17.65], [9.171, 1.807, 7.351], [7.974, 6.078, 5.237], [3.332, 2.044, 11.774], [6.774, 4.021, 6.215], [9.333, 6.546, 7.978], [2.927, 7.074, 20.397], [2.059, 8.61, 8.483], [9.985, 8.67, 10.615], [5.366, 3.629, 8.297], [9.45, 6.402, 9.574], [2.837, 3.448, 8.856], [5.078, 7.73, 9.217], [8.251, 4.642, 6.015], [4.051, 4.979, 10.51], [8.137, 7.239, 11.703], [8.109, 5.932, 14.1], [6.03, 10.327, 8.42], [4.247, 4.987, 6.252], [6.51, 0.295, 9.877], [10.263, 1.562, 8.503], [2.506, 8.584, 9.998], [8.074, 7.434, 7.424], [4.642, 2.486, 5.998], [9.298, 1.867, 5.731], [9.106, 3.44, 5.293], [7.364, 8.496, 14.577], [2.879, 0.58, 5.905], [3.513, 9.458, 16.472], [2.67, 5.638, 11.067], [4.71, 0.629, 7.879], [7.489, 8.835, 5.31], [3.219, 0.678, 12.627], [4.408, 0.924, 6.289], [2.212, 7.091, 10.53], [1.186, 6.847, 13.177], [7.22, 0.104, 7.366], [6.888, 6.98, 14.33], [5.75, 8.758, 8.183], [9.016, 5.047, 7.404], [2.831, 7.26, 6.349], [10.501, 0.184, 12.319], [1.744, 9.815, 10.7], [1.318, 0.357, 6.285], [1.547, 7.996, 7.076], [1.56, 3.301, 9.862], [1.431, 4.692, 10.662], [5.026, 10.135, 18.996], [7.268, 7.373, 5.99], [4.265, 6.544, 6.672], [7.694, 0.844, 11.905], [5.257, 3.793, 6.684], [1.049, 0.831, 7.822], [6.6, 7.694, 11.678], [5.643, 7.14, 6.03], [7.098, 10.354, 5.754], [4.478, 2.375, 10.618], [4.098, 8.709, 10.089], [0.276, 7.023, 7.358], [0.137, 10.123, 10.814], [2.54, 5.941, 12.701], [0.196, 2.996, 9.094], [8.124, 0.929, 5.093], [9.534, 7.18, 10.976], [3.097, 4.719, 21.271], [1.327, 1.88, 24.514], [1.328, 7.135, 24.513], [6.58, 3.033, 24.936], [2.728, 2.099, 21.166], [8.402, 0.643, 20.862], [10.081, 8.284, 24.937], [10.078, 9.72, 23.409], [1.376, 0.69, 20.786], [5.239, 7.859, 20.37], [3.072, 8.282, 24.939], [8.327, 7.136, 24.518], [8.327, 0.631, 22.928], [4.827, 0.63, 22.926], [3.078, 4.469, 23.416], [6.578, 8.284, 24.945], [10.078, 5.842, 24.886], [4.517, 2.073, 18.804], [6.573, 5.053, 21.132], [4.63, 4.746, 19.129], [10.062, 8.489, 19.72], [1.698, 10.348, 13.595], [3.053, 3.245, 19.706], [7.126, 9.133, 17.237], [8.331, 3.357, 23.121], [4.828, 5.882, 22.931], [1.331, 5.873, 22.933], [4.719, 8.74, 15.687], [1.329, 3.348, 23.124], [4.827, 7.133, 24.517], [6.575, 0.593, 24.883], [3.076, 9.718, 23.408], [8.513, 0.453, 14.722], [1.328, 8.597, 23.114], [3.08, 5.84, 24.887], [6.579, 4.473, 23.412], [6.016, 6.43, 15.565], [4.711, 5.97, 20.843], [10.475, 10.495, 17.145], [6.577, 9.721, 23.413], [10.081, 4.471, 23.415], [8.456, 5.817, 20.781], [8.415, 4.364, 19.152], [10.097, 4.621, 21.149], [9.635, 4.784, 13.858], [3.921, 0.438, 17.074], [3.076, 3.03, 24.944], [10.093, 9.952, 21.306], [4.828, 3.356, 23.127], [0.699, 6.077, 14.499], [2.854, 5.822, 16.484], [6.72, 8.912, 19.412], [8.545, 9.98, 19.252], [10.076, 0.59, 24.881], [4.828, 8.604, 23.128], [1.327, 0.623, 22.929], [1.442, 4.45, 19.276], [6.21, 4.164, 17.15], [8.326, 5.883, 22.933], [10.117, 2.713, 17.371], [1.208, 6.011, 20.68], [10.078, 3.032, 24.941], [6.576, 5.842, 24.886], [6.209, 1.219, 17.505], [8.328, 1.887, 24.51], [3.389, 8.892, 19.724], [8.327, 8.604, 23.126], [3.076, 0.588, 24.88], [4.827, 1.883, 24.512], [10.254, 3.388, 19.242], [2.981, 9.926, 21.31], [10.091, 7.216, 21.295], [6.501, 9.294, 11.697], [1.585, 1.873, 18.909], [8.112, 7.419, 19.642], [11.001, 6.918, 19.025], [1.399, 9.59, 19.416], [9.024, 1.683, 13.442], [3.471, 3.238, 12.844], [6.909, -0.0, 11.176], [9.373, 3.29, 12.395], [10.022, 1.891, 20.516], [2.696, 4.199, 14.537], [5.816, 0.656, 14.514], [8.947, 3.232, 14.818], [6.533, 10.099, 15.77], [7.082, 2.17, 20.091], [0.585, 1.187, 14.56], [4.406, 4.527, 14.942], [6.483, 3.258, 18.675], [1.495, 8.388, 13.213], [4.917, 0.825, 18.125], [1.084, 1.348, 16.778], [2.301, 2.77, 16.194], [5.792, 7.083, 18.067], [6.866, 9.855, 21.202], [4.532, 6.361, 16.997], [2.276, 9.917, 15.506], [1.905, 2.151, 10.953], [1.044, 3.69, 13.918], [5.938, 7.006, 12.973]]}, "run_times": ["melt and quench of 2 cells with the learned potential PET-MAD, 64 runs (173 atoms): 2,401 to 6,276 s each on 4 vCPUs (AMD EPYC, Intel Xeon).", "r²SCAN relaxation, 126 runs (173 atoms): 574 to 7,458 s each on 16 vCPUs (AMD EPYC, Intel Xeon).", "HSE06 single point, 4 runs (173 atoms): 693 to 2,666 s each on 16 vCPUs (AMD EPYC, Intel Xeon)."]}